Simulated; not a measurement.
{"formula": "Y2Rh3Ge5", "space_group": "Ibam", "property": "magnetic ground state among collinear orders", "method": {"name": "r²SCAN", "program": "dft", "known_error": "On metals with no moment on V to Ni or in an f shell in our tests, it told rightly whether a magnet has a net moment or is an antiferromagnet in 4 of 7, gave moments to 7 of 18 that have no magnetic order, and made weak magnets' moments several times too large. Its competing phases and elements may have used one too. Put on one zero, their energies agreed within 0.13 meV per atom in nine of ten, but about one magnetic run in fifty ended in another state."}, "notes": ["The moments are spins alone, and a site's is that within a sphere whose radius is about 0.4 of its atom's shortest bond.", "A label such as Rh1 counts that element's sites, in the structure's order.", "The polarisation is averaged over about 0.1 eV."], "caution": "Some of these results are doubtful; see the notes after them.", "values": {"magnetic_order": "ferromagnetic", "kind_of_order_is_decided_in_this_method": false, "net_moment_μB_per_formula_unit": 0.13, "magnetisation_T": 0.009, "site_moments_μB": {"Rh1": 0.11}, "spin_polarisation_at_fermi_level_percent": 9, "list_of_orders": [{"order": "parallel spins", "energy_meV_per_magnetic_atom": 0}, {"order": "no moments", "energy_meV_per_magnetic_atom": 1.2}]}, "structure": {"cell": {"a": 10.056, "b": 11.852, "c": 5.95}, "sites": [["Y", "8j", 0.2289, 0.3657, 0], ["Rh", "4a", 0, 0, 0.25], ["Rh", "8j", 0.1069, 0.6419, 0], ["Ge", "4b", 0.5, 0, 0.25], ["Ge", "8g", 0, 0.2207, 0.25], ["Ge", "8j", 0.1629, 0.098, 0]], "relaxed_in": "r²SCAN", "starting_structure": "a calculated one from the Materials Project"}, "ground_state": {"method": "r²SCAN", "program": "dft", "energy_above_hull_meV_per_atom": 0}, "notes_on_the_results": {"notes": ["By their coarse meshes of k-points, the list's energies can be several meV off.", "The crystal's relaxation began in space group C2/c with 20 atoms in the primitive cell, and ended within 0.03 Å of the higher symmetry of space group Ibam.", "The magnetic order is undecided, since the lowest states are too close to rank with confidence. The values are for one of them. DFT often gives a metal weak moments that the real one lacks, so this one's may not be real.", "This is the lowest state found from seven collinear starts. The list's distances and energies, per magnetic atom, are from rougher runs with fewer k-points, on the structure relaxed from parallel spins. With the two compared states relaxed and with the full k-points, the best other state lies 0.2 meV per magnetic atom higher. The atoms that count as magnetic here are 1/3 of the Rh."]}}